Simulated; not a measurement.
{"formula": "LiMgP", "space_group": "Pnma", "property": "effective masses", "method": {"name": "r²SCAN without spin–orbit coupling or phonons, as the bare bands' conductivity masses, averaged over each edge's carriers at 300 K", "program": "The DFT code and BoltzTraP2 26.3.1", "known_error": "In our tests against HSE06 with spin–orbit coupling, r²SCAN's mean masses were 8% off for the electrons of 12 semiconductors and 13% off for the holes of nine, which were mostly too light."}, "notes": ["A carrier's mass is the harmonic mean over directions.", "The distance to the next band is the least at one k-point, among the states within 0.1 eV of the edge.", "The remaining notes are on the crystal's structure and ground state.", "The gap in r²SCAN is typically 20 to 30% too narrow, by our tests."], "values": {"electron_mass_mₑ": 0.33, "electron_masses_by_direction_mₑ": {"along b": 0.31, "along a": 0.32, "along c": 0.35}, "electron_density_of_states_mass_mₑ": 0.6, "effective_density_of_conduction_states_at_300_K_per_cm3": 1.2e+19, "conduction_bottom_at": "Γ", "distance_to_the_next_conduction_band_eV": 0.0, "hole_mass_mₑ": 0.77, "hole_masses_by_direction_mₑ": {"along b": 0.57, "along c": 0.79, "along a": 1.2}, "hole_density_of_states_mass_mₑ": 1.8, "effective_density_of_valence_states_at_300_K_per_cm3": 6.2e+19, "valence_top_at": "Γ", "distance_to_the_next_valence_band_eV": 0.0}, "structure": {"cell": {"a": 8.509, "b": 4.235, "c": 6.014}, "sites": [["Li", "4c", 0.1125, 0.25, 0.0094], ["Mg", "4c", 0.1366, 0.25, 0.5092], ["P", "4c", 0.3763, 0.25, 0.7647]], "relaxed_in": "r²SCAN", "starting_structure": "a calculated one from the Alexandria database"}, "ground_state": {"method": "r²SCAN", "program": "dft", "energy_above_hull_meV_per_atom": 12, "magnetic_order": "none"}, "notes_on_the_results": {"notes": ["The remaining notes are on the crystal's structure and ground state.", "The crystal lies 12 meV per atom above another structure of this formula, one from the Materials Project in space group F-43m."]}, "run_times": {"this_property": ["r²SCAN single point with band energies (12 atoms, 54 k-points, bands at 54 k-points): 17 s on 4 vCPUs (Intel Xeon).", "r²SCAN single point with band energies, 5 runs (12 atoms, 54 k-points): from 6 s (bands at 249 k-points) to 14 s (bands at 264 k-points) on 16 vCPUs (Intel Xeon), summing to 50 s.", "BoltzTraP2, band interpolation and Boltzmann transport (12 atoms, 6 bands, 801 irreducible k-points): 32 s on 4 vCPUs (AMD EPYC).", "Together these used 17 vCPU-minutes."]}}